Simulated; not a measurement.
{"formula": "BaMgPdGe2", "space_group": "I-4m2", "property": "optical response and colour of a metal", "method": {"name": "r²SCAN", "program": "dft", "known_error": "In our tests on 21 metals, its reflectance near 633 nm missed the measured one by 4 percentage points in the median, but by 19 to 28 in copper, TiN and AuAl₂, and in an earlier test by 38 in VN."}, "notes": ["The spectrum is that of independent particles, without local fields or spin–orbit coupling. The free electrons' damping isn't calculated, but taken as 0.1 eV. The transitions between bands are smeared by 0.1 eV, and their lifetimes, which would smooth peaks and dips, are left out.", "A reflectance is a flat surface's at normal incidence, and the colour is that of its mirror reflection in daylight. They and ε are means over polarisations. The film is free-standing and has that mean ε, and the sunlight is AM1.5G. The sphere is far smaller than the wavelength, and a value for a range is a mean over photon energy.", "The lowest plasmon is taken as the first energy at which ε₁ rises through zero with an ε₂ under 2, or under 5 if that zero is sharp. The strongest peak of energy loss can lie far higher. Over 8 eV ε₁ often grazes zero, so the plasmon can be many eV wide, and another zero could have counted. Its energy hasn't been tested against measurement."], "values": {"unscreened_plasma_energy_of_free_electrons_eV": 4.29, "least_unscreened_plasma_energy_over_polarisations_eV": 4.22, "polarisation_of_plasmon_and_onset": "none, as they are those of the mean ε", "lowest_plasmon_eV": 12.26, "interband_onset_eV": null, "reflectance_percent": {"450 nm": 47, "550 nm": 44, "633 nm": 43, "650 nm": 42}, "permittivity_at_633_nm": {"ε1": 3.9, "ε2": 14}, "interband_ε2": {"0.5 eV": 36, "0.75 eV": 26, "1 eV": 15, "1.25 eV": 8.7, "1.5 eV": 8.1, "2 eV": 14, "3 eV": 9.1, "5 eV": 8.3}, "colour_CIELAB": {"L*": 72, "a*": 1, "b*": -3, "C*": 3}, "sunlight_absorbed_by_an_opaque_piece_percent": 50, "daylight_through_a_10_nm_film_percent": 32, "width_of_hyperbolic_range_eV": 0.0, "absorption_of_a_small_sphere_in_water_um2_per_um3": {"400 to 700 nm": 19, "700 to 1350 nm": 10}, "mean_interband_ε2_from_800_to_2500_nm": 18}, "structure": {"cell": {"a": 4.493, "c": 11.101}, "sites": [["Ba", "2a", 0, 0, 0], ["Mg", "2c", 0, 0.5, 0.25], ["Pd", "2d", 0, 0.5, 0.75], ["Ge", "4e", 0, 0, 0.3818]], "relaxed_in": "r²SCAN", "starting_structure": "a calculated one from the Alexandria database"}, "ground_state": {"method": "r²SCAN", "program": "dft", "energy_above_hull_meV_per_atom": 63, "magnetic_order": "none"}, "notes_on_the_results": {"notes": ["The free electrons' plasma energy is 4.29 eV (4.2 across c and 4.4 along c). The mean ε₁ first rises through zero at 1.40 eV, but with an ε₂ of 8.0 that is too damped to count as a plasmon. The lowest zero that is sharp, or has little loss, is the plasmon at 12.26 eV.", "Up to 8 eV, the mean ε₂ of the transitions between bands has local peaks of 36 at 0.5 eV, 14 at 2.0 eV and 10 at 4.8 eV. It is already over 1 at 0.3 eV, the lowest energy that is looked at, so no onset is given. A clear window, in which it stays under 1 just above the plasmon, is looked for only where the plasmon lies under 5 eV.", "At 633 nm, by axis, ε is 5.7 + 11i across c and 0.30 + 21i along c. Depending on the polarisation, it reflects 37% across c and 54% along c, a contrast of 17 points.", "Between 0.5 and 5 eV, a small sphere of it in water absorbs with its most prominent peak at 1.35 eV, where its cross-section for each volume is 17 μm² per μm³ and ε is −2.2 + 7.4i for the polarisation that absorbs most. By 5 eV that cross-section has risen further, to 62. The sphere's plasmon needs ε₁ near −3.5 and a small ε₂.", "From 3.11 eV to 3.96 eV, ε₁ is negative for one polarisation and positive for another, and that is the widest of several such stretches. But to count as hyperbolic it has to be larger in size than ε₂ in both, and no such range is 0.05 eV wide. Within that stretch it comes nearest at 3.40 eV, where ε is 3.1 + 6.4i across c and −3.6 + 7.9i along c."]}, "run_times": {"this_property": ["r²SCAN single point with independent-particle optics (5 atoms, 512 k-points, 77 bands, k·p interpolation between the k-points): 65 s on 4 vCPUs (AMD EPYC)."]}}